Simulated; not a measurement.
{"material": "amorphous Y₃₆Zr₃₅La₂₉ oxynitride with 31% N", "family": "amorphous high-κ oxides", "design": {"base": "Y", "second": "La", "second_percent": 29, "third": "Zr", "third_percent": 35, "fourth": null, "fourth_percent": 0, "nitrogen": 31}, "nominal_atomic_percent": {"La": 11.84, "N": 18.35, "O": 40.84, "Y": 14.69, "Zr": 14.28}, "method": "One cell of this glass, which learned potentials quenched from the melt and DFT then relaxed. One cell's values scatter about the glass's. Springs kept the hot anions from pairing. So fast a quench leaves more disorder than a real glass has, and the composition may really crystallise or unmix. VASP then calculated the cells in r²SCAN+rVV10 at one k-point, without spin. A cell counts as relaxed if no force is over 0.15 eV/Å. A learned potential proposes how the ions follow a strain or a field, and directions in which it slides are pinned. That can leave one cell's modulus a fifth too high. The moduli are Voigt's averages, an upper bound. Neighbours are counted within 1.32 times the cation's usual distance to its three nearest anions, and their means are over the cations. The mean bond length averages each kind of bond's median. The formation energy is from the elements' crystals and molecules, whose runs had their own cutoff and k-meshes, with no correction. The electrons' responses are plain r²SCAN's. The spectrum is of independent electrons on a finer mesh, with the empty bands raised by HSE06's shift. Tauc's line is fitted where α is 30,000 to 200,000 per cm, and no gap is given where it ends well below the cells' lowest transitions. The index is at 633 nm, from ε∞ in a finite field, with that spectrum's dispersion.", "check_against_measurements": {"summary": "Against measurements on dense films and bulk glasses of oxides and oxynitrides, this method's mean error, and its root-mean-square error in a change, were: density 1% low and 5% (45 cases); Young's modulus 18% low and 21% (29 cases); index 1% high and 3% (34 cases); dielectric constant κ 3% low and 37% (76 cases); Tauc gap 13% low and 23% (31 cases, and 1 with no value). Over amorphous materials of all sorts, they were 1% high and 2% for 50 bond lengths, and 1% high and 13% for 53 coordination numbers. No formation energy or thermal conductivity was compared.", "properties": {"density": {"bar": "met", "least_change_taken_as_resolved": "12%"}, "Young's modulus": {"bar": "missed, with an error in a change of 21% (23% among films), against a bar of 11% and 64% for predicting no change", "least_change_taken_as_resolved": "26%"}, "refractive index": {"bar": "missed, with an error in a change of 4.1% among films, against a bar of 3.5% and 19% for predicting no change", "least_change_taken_as_resolved": "7%"}, "dielectric constant κ": {"bar": "missed, with an error in a change of 37% (45% among films), against a bar of 15% and 90% for predicting no change", "least_change_taken_as_resolved": "57%"}, "Tauc gap": {"bar": "missed, with an error in a change of 23%, against a bar of 9% and 39% for predicting no change", "least_change_taken_as_resolved": "26%"}, "mean bond length": {"bar": "missed, with an error in a change of 2.7% among films, against a bar of 2% and 22% for predicting no change", "least_change_taken_as_resolved": "4%"}, "mean coordination number": {"bar": "missed, with an error in a change of 13% (15% among films), against a bar of 10% and 69% for predicting no change", "least_change_taken_as_resolved": "17%"}}}, "known_limit": "In the comparison with measurements, five of nine films with much La or Zr had a calculated κ of 1.6 to 1.8 times the measured one, though two of LaLuO₃ had a third too little. So a rise in κ that comes from adding either may not be real.", "atoms_in_the_cell": {"La": 12, "N": 18, "O": 40, "Y": 14, "Zr": 14}, "density_g_per_cm3": 5.508, "youngs_modulus_gpa": 102.678, "mean_coordination": 5.75, "mean_bond_length_angstrom": 2.289, "formation_energy_ev_per_atom": -3.065, "static_dielectric_constant": 21.848, "refractive_index": 2.278, "tauc_gap_ev": 3.472, "bulk_modulus_gpa": 90.023, "shear_modulus_gpa": 39.193, "electronic_dielectric_constant": 4.901, "hse06_gap_between_levels_at_gamma_ev": 3.462, "failures": [], "structure_from_the_learned_potential": {"cubic_cell_side_angstrom": 11.552, "positions_angstrom": {"La": [[10.313, 3.417, 3.344], [10.735, 2.755, 11.216], [9.234, 5.145, 7.711], [0.935, 5.31, 6.104], [10.955, 1.999, 7.019], [4.116, 5.462, 9.323], [0.621, 6.361, 9.912], [8.655, 8.767, 0.946], [11.111, 11.012, 3.926], [6.176, 4.808, 2.316], [8.152, 11.531, 9.456], [8.906, 7.124, 3.991]], "N": [[4.133, 8.11, 8.878], [10.542, 7.143, 8.167], [1.679, 8.107, 11.316], [7.44, 8.427, 7.95], [3.675, 10.055, 5.909], [4.187, 10.855, 2.567], [9.528, 1.315, 4.413], [1.261, 10.263, 2.335], [4.397, 9.179, 11.438], [6.494, 11.436, 4.552], [2.274, 1.849, 2.596], [1.452, 9.549, 8.212], [2.837, 5.729, 2.315], [1.409, 10.968, 10.995], [6.494, 1.0, 1.38], [10.327, 9.53, 10.617], [4.101, 0.691, 11.496], [2.974, 4.35, 5.187]], "O": [[1.441, 2.628, 11.048], [8.169, 7.46, 10.602], [5.487, 5.491, 4.469], [9.939, 10.066, 7.825], [4.55, 3.11, 9.775], [2.053, 6.404, 7.965], [11.376, 4.095, 7.821], [4.206, 7.219, 5.972], [8.612, 2.857, 7.315], [7.3, 0.068, 7.273], [3.624, 0.286, 8.11], [10.26, 0.969, 9.602], [1.713, 7.233, 4.584], [9.623, 2.14, 1.543], [9.813, 9.062, 5.057], [7.067, 3.911, 0.347], [8.199, 5.913, 5.739], [1.021, 0.837, 8.297], [5.431, 4.877, 7.265], [4.253, 8.036, 3.155], [8.042, 6.245, 1.698], [4.65, 3.259, 1.555], [10.836, 7.832, 1.715], [10.772, 5.758, 4.19], [0.981, 9.901, 5.409], [6.866, 9.723, 2.144], [9.817, 10.535, 1.965], [6.935, 8.408, 4.892], [5.811, 2.303, 6.759], [0.3, 3.303, 5.084], [7.028, 1.777, 10.043], [3.974, 1.758, 5.122], [0.239, 4.329, 1.705], [6.395, 3.015, 4.103], [1.17, 0.911, 5.559], [7.431, 5.1, 9.238], [2.556, 5.421, 10.948], [9.957, 4.973, 10.635], [7.072, 10.071, 10.946], [5.412, 6.409, 11.21]], "Y": [[6.561, 3.21, 8.52], [8.378, 0.546, 2.437], [3.637, 7.198, 0.796], [11.288, 8.708, 6.689], [6.044, 8.278, 10.042], [2.409, 3.795, 1.129], [5.011, 1.42, 3.118], [6.311, 6.867, 6.439], [0.615, 6.332, 2.589], [2.599, 9.393, 3.953], [2.844, 1.503, 9.776], [8.051, 9.83, 6.261], [5.118, 0.187, 6.533], [7.675, 1.727, 5.577]], "Zr": [[2.081, 11.121, 6.881], [2.127, 2.414, 4.547], [9.246, 8.391, 9.07], [8.084, 5.461, 11.144], [5.724, 9.718, 3.761], [2.809, 9.438, 10.208], [4.949, 3.771, 5.583], [3.558, 6.28, 4.148], [0.003, 10.873, 9.45], [5.47, 10.747, 0.736], [3.069, 8.181, 7.261], [5.675, 2.254, 0.009], [0.293, 9.4, 0.693], [2.52, 0.136, 1.423]]}}, "structure_relaxed_by_dft": {"cubic_cell_side_angstrom": 11.527, "positions_angstrom": {"La": [[10.167, 3.402, 3.358], [10.805, 2.627, 11.316], [9.156, 5.158, 7.727], [0.83, 5.302, 6.089], [10.906, 1.995, 7.028], [3.99, 5.421, 9.404], [0.526, 6.177, 9.866], [8.678, 8.771, 0.965], [11.107, 11.046, 3.847], [6.045, 4.911, 2.235], [8.163, 11.518, 9.477], [8.724, 7.112, 4.068]], "N": [[4.293, 7.971, 8.691], [10.54, 7.127, 8.075], [1.832, 7.97, 11.184], [7.477, 8.526, 7.991], [3.736, 10.173, 5.728], [4.188, 10.843, 2.524], [9.504, 1.308, 4.486], [1.272, 10.308, 2.178], [4.477, 9.202, 11.271], [6.494, 11.495, 4.556], [2.412, 1.868, 2.693], [1.519, 9.489, 8.079], [2.803, 5.776, 2.228], [1.505, 10.803, 10.819], [6.463, 1.01, 1.407], [10.37, 9.529, 10.563], [4.143, 0.701, 11.439], [2.922, 4.395, 5.161]], "O": [[1.521, 1.97, 0.005], [8.265, 7.413, 10.573], [5.408, 5.525, 4.435], [10.024, 10.07, 7.756], [4.571, 3.1, 9.746], [2.072, 6.344, 7.922], [11.325, 4.105, 7.836], [4.183, 7.372, 5.795], [8.596, 2.905, 7.315], [7.334, 0.139, 7.284], [3.677, 0.147, 8.185], [10.306, 0.968, 9.587], [1.625, 7.2, 4.59], [9.641, 2.018, 1.587], [9.778, 9.057, 5.001], [7.082, 3.911, 0.394], [8.04, 5.964, 5.849], [1.103, 0.861, 8.26], [5.305, 4.943, 7.309], [4.228, 8.055, 3.103], [8.034, 6.251, 1.712], [4.621, 3.28, 1.511], [10.896, 7.775, 1.553], [10.621, 5.766, 4.182], [0.998, 9.916, 5.32], [6.865, 9.721, 2.22], [9.726, 10.501, 2.036], [6.863, 8.474, 4.995], [5.806, 2.373, 6.775], [0.234, 3.314, 5.066], [7.055, 1.805, 10.029], [3.953, 1.815, 5.201], [0.212, 4.241, 1.747], [6.341, 3.059, 4.102], [1.135, 0.921, 5.563], [7.388, 5.151, 9.294], [2.13, 4.709, 10.591], [9.985, 4.857, 10.645], [7.136, 10.033, 10.977], [5.289, 6.389, 11.316]], "Y": [[6.527, 3.261, 8.543], [8.235, 0.454, 2.563], [3.732, 7.446, 0.966], [11.303, 8.669, 6.558], [6.12, 8.215, 10.03], [2.396, 3.746, 1.185], [4.91, 1.467, 3.128], [6.186, 6.998, 6.575], [0.54, 6.284, 2.58], [2.602, 9.462, 3.851], [2.879, 1.501, 9.738], [8.086, 9.898, 6.24], [5.147, 0.25, 6.586], [7.643, 1.807, 5.588]], "Zr": [[2.149, 11.085, 6.789], [2.104, 2.44, 4.595], [9.294, 8.405, 9.025], [8.155, 5.43, 11.187], [5.656, 9.778, 3.831], [2.891, 9.373, 10.051], [4.925, 3.832, 5.586], [3.476, 6.273, 4.129], [0.055, 10.838, 9.335], [5.463, 10.74, 0.769], [3.028, 8.067, 7.22], [5.702, 2.255, 0.019], [0.42, 9.298, 0.544], [2.442, 0.295, 1.248]]}}, "run_times": ["melt and quench on the learned potential PET-MAD-S 1.6 (with VASP's single points, to correct its pressure), 6 runs (98 to 103 atoms): 6,789 to 10,087 s each on 4 vCPUs (AMD EPYC).", "r²SCAN+rVV10 relaxation in VASP, 6 runs (98 to 103 atoms): 425 to 2,012 s each on 16 vCPUs (AMD EPYC, Intel Xeon).", "r²SCAN response to a field in VASP, 4 runs (98 to 103 atoms): 2,268 to 4,625 s each on 16 vCPUs (AMD EPYC, Intel Xeon).", "r²SCAN+rVV10 force constants in VASP, 4 runs (98 to 103 atoms): 755 to 1,581 s each on 16 vCPUs (AMD EPYC).", "r²SCAN+rVV10 elastic constants in VASP, 6 runs (98 to 103 atoms): 744 to 1,985 s each on 16 vCPUs (AMD EPYC).", "HSE06 levels in VASP, 4 runs (98 to 103 atoms): 313 to 566 s each on 16 vCPUs (AMD EPYC, Intel Xeon).", "r²SCAN optical spectrum in VASP, 4 runs (98 to 103 atoms): 495 to 1,508 s each on 16 vCPUs (AMD EPYC, Intel Xeon)."]}